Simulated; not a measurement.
{"formula": "C13H14O5", "space_group": "P2_1", "property": "orbital make-up of the electronic states", "method": {"name": "r²SCAN+rVV10, with Löwdin's projections of the states", "program": "our DFT code", "known_error": "In our tests on 61 crystals, our DFT code and VASP agreed within 0.05 eV on a centre and 1 point on a share nine times in ten, but another choice of orbitals often changes a share by 10 to 60% of itself, and typically moves a centre by 0.1 eV, or by 0.3 for an early metal's d and 0.7 for a metal's p."}, "notes": ["Our DFT code projects the states on free atoms' orbitals, made orthogonal by Löwdin's method, and our own script averages over energy, so counts and shares are approximate.", "A shell's centre is the mean energy of the middle 80% of its filled states, over all its element's atoms, and its marks are the means around their 10% and 90% points. Its count includes its share of the bonds, so a formally empty shell has one too.", "Energies are from the valence-band top, and states are counted down to −12 eV. A shell may have gaps between its marks, so its centre is a mean and needn't be a level. Weight in a distant band can pull a mark far out, and the centre too.", "The shares of the highest filled and the lowest empty state are means over any states that are degenerate with them. Those within 0.3 eV can differ, since a flatter band nearby can outweigh that state.", "The rest of the states lies in shells that aren't named, such as most elements' outer s, or in no orbital, as between the atoms.", "The remaining notes are on the crystal's structure and ground state.", "In a crystal of molecules, the gap in r²SCAN+rVV10 was typically 35 to 45% narrower than by G₀W₀ in our tests."], "caution": "Some of these results are doubtful; see the notes after them.", "values": {"filled_shells": {"C 2p": {"electrons_per_atom": 2.7, "centre_eV": -5.04, "lower_mark_eV": -9.7, "upper_mark_eV": -1.1}, "H 1s": {"electrons_per_atom": 0.7, "centre_eV": -5.56, "lower_mark_eV": -10.2, "upper_mark_eV": -1.7}, "O 2p": {"electrons_per_atom": 4.6, "centre_eV": -3.75, "lower_mark_eV": -8.8, "upper_mark_eV": -0.6}}, "shares_within_0.3_eV_of_the_valence_band_top_percent": {"O 2p": 62, "C 2p": 25, "H 1s": 10, "the rest": 3}, "shares_within_0.3_eV_of_the_conduction_band_bottom_percent": {"C 2p": 89, "O 2p": 2, "H 1s": 1, "the rest": 8}, "shares_of_the_highest_filled_state_percent": {"O 2p": 61, "C 2p": 28, "H 1s": 9, "the rest": 3}, "shares_of_the_lowest_empty_state_percent": {"C 2p": 88, "O 2p": 2, "H 1s": 2, "the rest": 8}}, "structure": {"cell": {"a": 6.155, "b": 7.005, "c": 12.614, "beta": 95.65}, "sites": [["C", "2a", 0.0079, -0.0226, 0.4447], ["C", "2a", 0.0384, 0.5929, 0.6445], ["C", "2a", 0.0784, 0.3265, 0.2218], ["C", "2a", 0.1258, 0.2023, 0.3175], ["C", "2a", 0.1373, 0.6064, 0.1458], ["C", "2a", 0.2188, 0.9716, 0.4952], ["C", "2a", 0.2381, 0.8051, 0.1605], ["C", "2a", 0.2741, 0.4586, 0.092], ["C", "2a", 0.3379, 0.1944, 0.3676], ["C", "2a", 0.3844, 0.0789, 0.4564], ["C", "2a", 0.408, 0.1862, 0.74], ["C", "2a", 0.4871, 0.7988, 0.1648], ["C", "2a", 0.4818, 0, 0.8894], ["H", "2a", 0.0243, 0.1215, 0.8985], ["H", "2a", 0.0895, 0.8067, 0.8148], ["H", "2a", 0.119, 0.3916, 0.5251], ["H", "2a", 0.2025, 0.599, 0.6849], ["H", "2a", 0.1851, 0.0498, 0.0881], ["H", "2a", 0.193, 0.8623, 0.2363], ["H", "2a", 0.2248, 0.448, 0.0068], ["H", "2a", 0.2531, 0.8843, 0.5657], ["H", "2a", 0.2401, 0.231, 0.7163], ["H", "2a", 0.3863, 0.9023, 0.9336], ["H", "2a", 0.4477, 0.443, 0.8416], ["H", "2a", 0.4623, 0.2799, 0.335], ["H", "2a", 0.451, 0.5731, 0.504], ["H", "2a", 0.4961, 0.6922, 0.3283], ["O", "2a", 0.1151, 0.5197, 0.247], ["O", "2a", 0.1474, 0.9161, 0.0733], ["O", "2a", 0.2261, 0.283, 0.143], ["O", "2a", 0.4038, 0.9943, 0.7796], ["O", "2a", 0.448, 0.1889, 0.9233]], "relaxed_in": "r²SCAN+rVV10", "starting_structure": "a measured one from the Crystallography Open Database"}, "ground_state": {"method": "r²SCAN+rVV10", "program": "our DFT code", "energy_above_hull_meV_per_atom": 249, "magnetic_order": "none"}, "notes_on_the_results": {"notes": ["What a shell has below the lowest energy that is counted, as in the 2s bands of N, O and F, is left out, so its count can be short. That limit may run through a band here, so the marks and centres of H 1s may depend on it.", "The remaining notes are on the crystal's structure and ground state.", "Its volume ends 7% smaller than in the measured structure from which it began. The calculation leaves out thermal and zero-point expansion."]}, "run_times": {"this_property": ["Our DFT code, r²SCAN+rVV10 single point with density of states (64 atoms, 48 k-points, 360-point k-mesh for the density of states): 3.0 min on 16 vCPUs (Intel Xeon)."]}}